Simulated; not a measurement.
{"formula": "Zn2(BO3)Br", "space_group": "R-3c", "property": "spin–orbit splittings at the band edges", "method": {"name": "r²SCAN with spin–orbit coupling", "program": "dft", "known_error": "In our tests on 11 semiconductors with no atom heavier than tellurium, r²SCAN's split-off energies were typically 5% under the measured ones (in Carrier and Wei, arXiv:cond-mat/0403409), while its gaps are usually too narrow, and its spin splittings have had only one test against measurement (Sakano et al., arXiv:1205.3005)."}, "notes": ["The bands, and so the gap, were made self-consistent with spin–orbit coupling, with no atom moved.", "The crystal has an inversion, which with time reversal keeps every level twofold, so no band's spins are split.", "The remaining notes are on the crystal's structure and ground state.", "The gap in r²SCAN is typically 20 to 30% too narrow, by our tests."], "values": {"r²SCAN_gap_without_the_coupling_eV": 3.82, "r²SCAN_gap_with_the_coupling_eV": 3.69, "valence_top_at": "Γ", "conduction_bottom_at": "Γ", "valence_spin_splitting_meV": 0, "valence_spin_splitting_coefficient_α_eV_Å": 0, "conduction_spin_splitting_meV": 0, "conduction_spin_splitting_coefficient_α_eV_Å": 0}, "structure": {"cell": {"a": 4.979, "c": 36.969}, "sites": [["Zn", "12c", 0, 0, 0.0654], ["B", "6a", 0, 0, 0.25], ["O", "18e", 0.2758, 0, 0.25], ["Br", "6b", 0, 0, 0]], "relaxed_in": "r²SCAN", "starting_structure": "a calculated one, made by putting other elements into a structure from the Materials Project or the Crystallography Open Database and relaxing it with the learned potential PET-OMat"}, "ground_state": {"method": "r²SCAN", "program": "dft", "energy_above_hull_meV_per_atom": 23, "magnetic_order": "none"}, "notes_on_the_results": {"notes": ["Without the coupling, neither edge is a threefold level that lies clear of the other bands, so no split-off energy is given."]}, "run_times": {"this_property": ["r²SCAN+SOC single point with band energies (14 atoms, 49 k-points, with a search for the band edges over many further k-points): 20 s on 16 vCPUs (Intel Xeon)."]}}